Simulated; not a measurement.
{"material": "amorphous SiO₂/largely crystalline HfO₂ with an oxide layer of 75% Ac and 25% Sr", "family": "dipole layers between amorphous silica and largely crystalline hafnia", "design": {"dopant": "Ac", "codopant": "Sr", "share": 25}, "added_cations_1e14_per_cm2": {"Ac": 5.44, "Sr": 1.81}, "method": "Learned potentials made this structure. NEP89 quenched the two films, and PET-MAD relaxed them, and then, with every mass set to 25 u, melted the middle of the stack at 5000 K, held it at 3200 K for 4.5 ps, cooled it to 1400 K in 9 ps and then to 100 K, and relaxed it. r²SCAN at 500 eV (PAW, Γ point, dipole correction) then relaxed it for up to 12 steps, towards 0.12 eV/Å. Atoms tagged 0 stayed where the potentials put them, and those tagged 2 moved as one body. The undoped stacks' and crystalline oxides' values were calculated beforehand in the DFT code, with the same PAW files. A threshold shift is the vacuum step of a blank, which is the same stack with a layer of HfO₂, less this stack's.", "check_against_measurements": "This method missed its check: for six elements, differences between mean shifts were 0.32 V off, where 0.25 was allowed and predicting no change gives 0.44. That supports a large change's direction, and not its size. The other quantities are unchecked. No measured shift was compared for Ac. Measured with Sr alone, in other stacks: the most negative of five caps of unknown dose (Kirsch et al., Applied Physics Letters, 2008), whose shifts were 0.25 to 0.6 V in size (Sivasubramani et al., VLSI Symposium 2007).", "limits": "There is no silicon channel, gate metal or fixed charge, and the layer was put at the interface by hand. The potentials have no explicit long-range electrostatics. PET-MAD's energies favour large dipoles more than r²SCAN's do, so it probably exaggerates differences between layers. The slab's free faces can set its gap. The melt's height is fixed by an assumed volume for each oxide, which the added thickness mostly repeats.", "note": "This is one small glass. Its step scatters from glass to glass by 0.6 to 1.2 V, depending on the layer, so only the mean of many is a prediction. A state's shares are as the DFT code divides it among the atoms, and another division would give other shares.", "zero_of_the_shifts": "The blank only adds HfO₂ to HfO₂, which should shift nothing, yet its vacuum step lies 0.26 ± 0.05 V from that of the stack with no layer, for an unknown cause. So the zero of these shifts is unsure by about that much, and those from the blank were mostly more negative than the measured ones.", "threshold_shift_of_all_cells_V": {"mean": -0.721, "standard_error": 0.079, "cells": 128, "mean_from_the_stack_with_no_layer": -0.456}, "r2SCAN": {"vacuum_step_hafnia_less_silica_eV": 0.324, "slab_gap_eV": 4.177, "highest_filled_state_shares": {"O": 0.89, "Si": 0.0, "Hf": 0.02, "Ac": 0.08, "Sr": 0.0}, "lowest_empty_state_shares": {"O": 0.68, "Si": 0.25, "Hf": 0.02, "Ac": 0.02, "Sr": 0.03}, "threshold_shift_V": -0.778, "largest_force_left_eV_per_angstrom": 0.429, "dopants": {"Ac": {"effective_coordination_number": 6.84, "oxygen_bond_angstrom": 2.629, "share_of_its_oxygens_on_Si": 0.36, "share_of_its_oxygens_on_Hf": 0.76}, "Sr": {"effective_coordination_number": 5.08, "oxygen_bond_angstrom": 2.478, "share_of_its_oxygens_on_Si": 0.67, "share_of_its_oxygens_on_Hf": 0.22}}, "Si_O_Si_bridges": 41, "oxygens_on_one_Si": 14, "O_O_bonds": 0}, "structure_from_the_learned_potentials": {"cell_angstrom": [10.5, 10.5, 30.0], "elements": "O O Si Si Si O O O Si O O Si O O Si O Si O Si Si O O O O O Si O Si O O O O Si O Si Si O O Si O O O O Si O O O O O O Si O O Si O O O O O O Si O Si O Si Si O O O Si Si O O O O O O O Hf O O Hf O Hf O Hf Hf O Hf O Hf Hf O O Hf O O O Hf O O O O O O Hf O O Hf O O Hf O O Hf O Hf O Hf O Hf Hf Hf O Hf O Hf O O O Hf O O O O O O O O O Hf O O Hf O Ac O O O O O Ac Ac O O Sr O O O Ac Ac Ac Sr", "tags": "1110001110011001101110100001111000000010001001111010111100111110101110002211112111212211122112112221222112211121111121111221221112121211221111121111111111111111111", "positions_angstrom": [[3.945, 1.109, 10.199], [9.216, 0.777, 10.794], [0.551, 6.299, 11.161], [5.177, 0.056, 6.95], [10.236, 8.836, 7.336], [8.065, 0.122, 8.649], [2.837, 3.812, 13.076], [1.546, 0.098, 10.649], [6.692, 3.874, 11.674], [1.141, 4.42, 7.729], [4.697, 5.555, 5.769], [1.593, 3.36, 12.095], [7.637, 2.893, 10.722], [2.021, 5.082, 5.364], [1.091, 3.98, 6.163], [1.21, 7.542, 11.889], [7.782, 7.762, 15.103], [6.965, 6.523, 6.912], [9.055, 10.017, 9.762], [4.84, 5.216, 9.482], [1.098, 6.319, 9.569], [5.476, 10.496, 8.513], [8.009, 6.875, 9.259], [4.266, 1.364, 6.55], [8.49, 2.088, 6.92], [3.159, 6.142, 5.895], [2.283, 10.496, 5.579], [5.239, 0.146, 10.088], [0.834, 4.831, 11.819], [1.94, 2.689, 10.621], [4.932, 6.842, 9.6], [9.384, 10.019, 6.54], [2.674, 8.983, 6.093], [4.204, 9.258, 6.67], [2.622, 1.268, 6.563], [8.585, 3.684, 6.576], [8.774, 4.814, 7.756], [2.877, 6.382, 7.482], [2.338, 1.26, 9.876], [6.706, 0.15, 6.343], [2.934, 7.616, 5.211], [1.292, 8.655, 6.924], [4.052, 7.244, 12.03], [8.154, 0.487, 7.071], [1.854, 2.555, 5.984], [8.621, 8.896, 10.841], [3.252, 4.816, 9.443], [8.682, 6.549, 15.789], [7.707, 4.805, 12.452], [9.471, 7.399, 7.143], [3.579, 3.905, 14.544], [7.084, 4.106, 5.985], [6.75, 7.338, 11.499], [7.797, 1.453, 11.419], [4.862, 9.162, 10.62], [6.616, 6.804, 14.417], [10.009, 3.853, 5.73], [5.543, 4.683, 8.133], [2.64, 8.954, 17.145], [9.433, 6.461, 11.352], [8.187, 7.33, 10.783], [4.545, 5.253, 14.613], [5.212, 7.598, 11.05], [2.164, 1.002, 8.123], [6.079, 5.444, 15.204], [2.068, 5.464, 8.545], [0.547, 2.483, 12.945], [6.532, 0.545, 10.944], [4.455, 2.592, 14.849], [8.352, 6.4, 7.775], [6.032, 5.204, 6.659], [10.206, 9.215, 8.916], [9.31, 3.25, 23.144], [1.804, 10.111, 22.526], [5.3, 9.606, 20.217], [6.998, 4.106, 14.965], [8.047, 1.388, 13.028], [10.138, 6.238, 17.973], [3.247, 8.511, 22.974], [5.993, 3.182, 19.895], [7.36, 6.865, 22.244], [8.818, 10.455, 19.557], [9.888, 8.595, 24.789], [5.802, 3.645, 21.936], [1.835, 1.516, 24.451], [3.016, 1.474, 22.788], [6.944, 10.454, 16.802], [4.917, 5.534, 21.942], [6.498, 2.139, 14.398], [4.064, 3.293, 22.94], [8.621, 1.332, 22.94], [1.634, 10.209, 20.463], [1.616, 3.702, 18.448], [6.745, 4.667, 23.685], [5.824, 10.481, 22.03], [10.165, 3.816, 16.095], [9.701, 6.945, 22.903], [7.147, 7.658, 24.716], [5.872, 6.531, 23.764], [2.469, 4.89, 20.768], [9.815, 10.086, 22.649], [1.439, 3.467, 22.651], [1.916, 8.562, 24.604], [6.679, 1.921, 22.564], [5.092, 10.164, 17.714], [0.561, 6.837, 24.364], [1.658, 6.726, 22.666], [2.316, 6.316, 18.139], [8.119, 5.89, 17.68], [1.806, 1.608, 21.056], [1.827, 4.942, 24.674], [5.069, 1.263, 19.234], [0.935, 6.365, 15.324], [1.488, 9.427, 14.404], [9.716, 2.023, 16.875], [8.913, 10.118, 17.561], [8.654, 5.154, 22.905], [5.776, 0.457, 15.225], [1.125, 5.117, 16.898], [7.648, 6.855, 19.304], [1.184, 3.399, 20.353], [2.958, 5.087, 22.965], [0.447, 3.299, 24.345], [7.715, 9.26, 20.856], [8.317, 8.454, 23.311], [9.83, 1.334, 24.632], [3.858, 8.797, 18.707], [9.993, 4.4, 20.487], [7.655, 4.366, 21.308], [7.314, 10.248, 23.308], [6.363, 7.696, 20.571], [9.851, 5.125, 24.685], [8.177, 3.976, 18.053], [5.331, 8.302, 22.527], [7.096, 0.992, 18.794], [2.717, 8.49, 20.688], [3.876, 6.678, 24.026], [4.242, 10.435, 23.212], [7.994, 1.593, 15.903], [0.641, 0.905, 16.175], [8.232, 3.156, 19.827], [9.842, 1.89, 18.878], [4.546, 1.447, 21.192], [0.622, 10.184, 24.238], [8.783, 1.469, 20.956], [3.178, 0.884, 16.286], [5.885, 2.852, 12.628], [5.583, 4.605, 10.744], [4.899, 7.147, 19.254], [3.015, 0.198, 19.131], [0.061, 9.331, 19.66], [10.497, 0.045, 13.07], [9.444, 4.84, 13.975], [4.249, 2.398, 17.888], [6.093, 5.667, 16.827], [2.461, 8.49, 10.065], [7.084, 8.535, 16.335], [8.851, 8.686, 14.32], [2.57, 4.068, 15.802], [4.196, 4.834, 18.544], [0.329, 8.646, 16.376], [0.776, 6.706, 20.123], [2.718, 7.325, 13.909]]}, "structure_after_r2SCAN": {"cell_angstrom": [10.5, 10.5, 30.0], "elements": "O O Si Si Si O O O Si O O Si O O Si O Si O Si Si O O O O O Si O Si O O O O Si O Si Si O O Si O O O O Si O O O O O O Si O O Si O O O O O O Si O Si O Si Si O O O Si Si O O O O O O O Hf O O Hf O Hf O Hf Hf O Hf O Hf Hf O O Hf O O O Hf O O O O O O Hf O O Hf O O Hf O O Hf O Hf O Hf O Hf Hf Hf O Hf O Hf O O O Hf O O O O O O O O O Hf O O Hf O Ac O O O O O Ac Ac O O Sr O O O Ac Ac Ac Sr", "tags": "1110001110011001101110100001111000000010001001111010111100111110101110002211112111212211122112112221222112211121111121111221221112121211221111121111111111111111111", "positions_angstrom": [[3.904, 0.988, 10.229], [9.206, 0.742, 10.793], [0.523, 6.156, 11.144], [5.177, 0.056, 6.95], [10.236, 8.836, 7.336], [8.065, 0.122, 8.649], [2.665, 3.587, 13.067], [1.479, 0.018, 10.589], [6.561, 3.684, 11.583], [1.141, 4.42, 7.729], [4.697, 5.555, 5.769], [1.457, 3.187, 12.033], [7.527, 2.737, 10.622], [2.021, 5.082, 5.364], [1.091, 3.98, 6.163], [1.203, 7.274, 12.009], [7.631, 7.393, 14.897], [6.965, 6.523, 6.912], [9.064, 9.998, 9.765], [4.79, 5.13, 9.483], [1.102, 6.31, 9.57], [5.476, 10.496, 8.513], [7.972, 6.881, 9.24], [4.266, 1.364, 6.55], [8.49, 2.088, 6.92], [3.159, 6.142, 5.895], [2.283, 10.496, 5.579], [5.212, 0.057, 10.085], [0.728, 4.644, 11.675], [1.906, 2.588, 10.572], [4.915, 6.73, 9.693], [9.384, 10.019, 6.54], [2.674, 8.983, 6.093], [4.204, 9.258, 6.67], [2.622, 1.268, 6.563], [8.585, 3.684, 6.576], [8.774, 4.814, 7.756], [2.877, 6.382, 7.482], [2.305, 1.164, 9.858], [6.706, 0.15, 6.343], [2.934, 7.616, 5.211], [1.292, 8.655, 6.924], [4.078, 7.274, 12.129], [8.154, 0.487, 7.071], [1.854, 2.555, 5.984], [8.66, 8.85, 10.834], [3.212, 4.746, 9.404], [8.51, 6.292, 15.748], [7.561, 4.702, 12.238], [9.471, 7.399, 7.143], [3.503, 3.644, 14.476], [7.084, 4.106, 5.985], [6.768, 7.324, 11.512], [7.759, 1.34, 11.379], [4.861, 9.059, 10.557], [6.657, 6.343, 14.109], [10.009, 3.853, 5.73], [5.543, 4.683, 8.133], [2.796, 8.082, 16.358], [9.406, 6.367, 11.292], [8.186, 7.296, 10.772], [4.544, 4.912, 14.311], [5.22, 7.541, 11.104], [2.164, 1.002, 8.123], [6.042, 5.067, 14.947], [2.068, 5.464, 8.545], [0.357, 2.366, 12.847], [6.526, 0.379, 10.936], [4.318, 2.292, 14.768], [8.352, 6.4, 7.775], [6.032, 5.204, 6.659], [10.206, 9.215, 8.916], [8.874, 2.4, 22.817], [1.369, 9.26, 22.198], [4.939, 8.73, 19.822], [6.994, 3.741, 14.778], [7.975, 1.264, 12.988], [9.899, 5.728, 17.752], [2.811, 7.66, 22.646], [5.454, 2.417, 19.591], [6.923, 6.017, 21.925], [8.472, 9.645, 19.357], [9.453, 7.744, 24.461], [5.375, 2.843, 21.656], [1.399, 0.665, 24.123], [2.58, 0.624, 22.46], [6.677, 9.982, 16.561], [4.472, 4.696, 21.604], [6.354, 1.819, 14.285], [3.628, 2.442, 22.613], [8.186, 0.481, 22.612], [1.367, 9.37, 20.118], [1.089, 3.293, 18.178], [6.31, 3.816, 23.357], [5.377, 9.59, 21.678], [10.016, 3.503, 15.837], [9.265, 6.094, 22.576], [6.712, 6.807, 24.388], [5.436, 5.68, 23.436], [2.038, 4.024, 20.477], [9.38, 9.235, 22.322], [1.004, 2.616, 22.323], [1.48, 7.712, 24.277], [6.25, 1.03, 22.06], [4.852, 9.562, 17.381], [0.126, 5.986, 24.036], [1.223, 5.876, 22.338], [2.058, 6.09, 18.029], [7.903, 5.264, 17.464], [1.428, 0.794, 20.651], [1.392, 4.091, 24.346], [4.632, 0.461, 18.912], [0.68, 6.044, 15.122], [1.663, 9.356, 14.188], [9.485, 1.764, 16.689], [8.483, 9.308, 17.402], [8.219, 4.304, 22.578], [5.586, 0.08, 14.93], [0.9, 4.793, 16.684], [7.448, 6.168, 19.093], [0.633, 2.59, 20.029], [2.523, 4.237, 22.637], [0.011, 2.448, 24.017], [7.324, 8.482, 20.575], [7.882, 7.603, 22.983], [9.395, 0.483, 24.305], [3.494, 7.81, 18.178], [9.59, 3.731, 20.445], [7.197, 3.514, 20.968], [6.879, 9.397, 22.981], [5.967, 6.887, 20.234], [9.416, 4.274, 24.358], [7.996, 3.303, 17.838], [4.896, 7.452, 22.199], [6.794, 0.426, 18.632], [2.38, 7.649, 20.528], [3.441, 5.827, 23.698], [3.807, 9.584, 22.884], [7.742, 1.198, 15.856], [0.132, 0.453, 15.811], [7.698, 2.273, 19.503], [9.614, 1.293, 18.649], [4.015, 0.472, 20.832], [0.187, 9.333, 23.911], [8.518, 0.718, 20.666], [3.107, 0.06, 15.734], [5.794, 2.628, 12.533], [5.391, 4.358, 10.711], [4.669, 6.287, 18.853], [2.559, -0.873, 18.59], [-0.259, 8.596, 19.353], [10.355, -0.091, 13.189], [9.341, 4.57, 13.74], [3.656, 1.595, 17.709], [6.006, 5.26, 16.558], [2.455, 8.422, 10.398], [6.627, 8.174, 15.852], [8.776, 8.335, 14.23], [2.63, 4.011, 15.804], [3.706, 4.019, 18.404], [0.034, 8.186, 16.238], [0.284, 5.964, 20.019], [2.731, 7.069, 14.05]]}, "run_times": ["melt and quench of 2 cells with the learned potential PET-MAD, 64 runs (163 atoms): 2,123 to 6,211 s each on 4 vCPUs (AMD EPYC, Intel Xeon).", "r²SCAN relaxation, 128 runs (163 atoms): 343 to 2,501 s each on 16 vCPUs (AMD EPYC, Intel Xeon).", "HSE06 single point, 4 runs (163 atoms): 776 to 2,224 s each on 16 vCPUs (AMD EPYC, Intel Xeon)."]}